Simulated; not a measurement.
{"formula": "BaPd3Ge", "space_group": "Imma", "property": "plasma frequency and Fermi velocity", "method": {"name": "r²SCAN", "program": "The DFT code and BoltzTraP2 26.3.1", "known_error": "In our tests on 28 metals, its plasma frequencies missed the measured ones by 13% in the median and were mostly too high, most of all in the magnets Fe and FeSn, at 1.7 and 2.6 times the measured."}, "notes": ["BoltzTraP2 interpolated the bands from 407 irreducible k-points. The sums over the Fermi surface are at 300 K, without spin–orbit coupling. The plasma frequency is Drude's, unscreened. All electrons are taken to have one mean free path λ, which isn't calculated. Correlations that make electrons heavier are left out."], "values": {"plasma_frequency_eV": 3.38, "rms_fermi_velocity_1e5_m_per_s": 4.67, "resistivity_times_mean_free_path_1e-16_ohm_m2": 21.7, "lowest_plasma_frequency_eV": 3.32, "highest_plasma_frequency_eV": 3.48, "resistivity_times_mean_free_path_along_best_axis_1e-16_ohm_m2": 19.1, "resistivity_times_mean_free_path_along_worst_axis_1e-16_ohm_m2": 23.9}, "structure": {"cell": {"a": 5.772, "b": 9.41, "c": 8.024}, "sites": [["Ba", "4e", 0, 0.25, 0.4452], ["Pd", "4e", 0, 0.25, 0.89], ["Pd", "8g", 0.25, 0.5345, 0.25], ["Ge", "4a", 0, 0, 0]], "relaxed_in": "r²SCAN", "starting_structure": "a calculated one from the Alexandria database"}, "ground_state": {"method": "r²SCAN", "program": "dft", "energy_above_hull_meV_per_atom": 28, "magnetic_order": "none"}, "notes_on_the_results": {"notes": ["The plasma frequency is 3.48 eV along b, 3.35 along a and 3.32 along c, with a root mean square of 3.38. On their own k-mesh, these sums have 0.44 states per eV and atom at the Fermi level.", "The resistivity times λ is 19.1 × 10⁻¹⁶ Ω m² along b, 22.7 along c and 23.9 along a, with a harmonic mean of 21.7.", "The remaining notes are on the crystal's structure and ground state.", "The crystal lies 28 meV per atom above another structure of this formula, one built by analogy with a form of BaPd₃P, in space group I4_1md."]}, "run_times": {"this_property": ["r²SCAN single point with band energies, 5 runs (10 atoms, 256 k-points): from 9 s (bands at 71 k-points) to 30 s (bands at 320 k-points) on 16 vCPUs (AMD EPYC), summing to 96 s.", "BoltzTraP2, band interpolation and Boltzmann transport, 3 runs (10 atoms): from 3 s (4 bands, 71 irreducible k-points) to 4 s (4 bands, 407 irreducible k-points) on 4 vCPUs (Intel Xeon), summing to 10 s.", "Together these used 26 vCPU-minutes."]}}